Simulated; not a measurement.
{"film": "amorphous In–Ga–Zn oxide (In:Ga:Zn = 1:3:6)", "defect": "an oxygen vacancy", "method": "Plane-wave PAW DFT in VASP 6.6.1, with the potentials In_d, Ga_d_GW, Zn, O and H, at 450 eV, in a periodic amorphous cell of about 72 metal atoms, made self-consistent at the one k-point (¼, ¼, ¼). Each run begins with a rough one in PBEsol, which in a charged cell gives a BRMIX warning, as it starts from neutral atoms. Every run is a single point at a structure that r²SCAN relaxed in our DFT code, in a cell that a learned potential had quenched. A defect's structure is a minimum from a search about one site. It needn't be the lowest there, nor its charge the stable one. The cell has one defect for about 100 O, and a uniform background cancels any charge. Its O are matched to the perfect film's by the least movement, which also names any vacant site, and a distance from the defect is from the nearest of that site and its H. The O K edge is the absorption of X-rays by one O's 1s electron, in the dipole approximation, as the mean of three polarisations. The cell is made self-consistent, without spin, with a whole 1s electron or half of one taken from that O and from the cell, in the meta-GGA r²SCAN or LAK. With that density held, the empty levels are found at four special k-points. A line's energy is its level, plus the cost in total energy of the whole hole in the same functional, plus one constant for each method, which puts crystalline ZnO's highest peak at 537.6 eV, the median of seven published spectra, which span 1.1 eV. Lines are Gaussians, 1 eV wide at half height, and there are no vibrations or excitations of a second electron. Everything is for 528 to 548 eV. The edge is where the cross-section first reaches 0.25 Mb, the mean energy is weighted by it, and a peak is a maximum that stands out by 3% of the highest. An initial-state shift is the depth of r²SCAN's 1s level with no hole, less the mean in the perfect cell. For that, the levels of the half of the atoms that lie furthest from the defect are aligned with the perfect cell's. The O is the hydroxyl's, or at a vacancy the one within 4 Å whose level the vacancy changes most, up or down. It's compared with the O at the same site of the perfect film. A film's spectrum would be the mean over all its O. The initial-state shifts aren't corrected for the charged defect's periodic images or background. In, Ga and Zn count as bonded to O within 2.65, 2.35 and 2.5 Å, and to H within 2.45, 2.2 and 2.25, and H to O within 1.3.", "film's_making": "The film is modelled by 8 cubic, periodic and stoichiometric cells of 154 atoms, with no surface and no hydrogen of their own. A learned potential cooled each from a melt, at 10 K/ps from 1,900 to 700 K, at no pressure. r²SCAN relaxed the cells to zero pressure, though a cube keeps a shear stress of about 1 GPa, and aged them: it put a vacancy (neutral, and +2) or a proton at each O, or a hydride beside each metal atom, relaxed, undid that and relaxed again, and kept any form that was over 0.04 eV lower with no O–O or metal–metal bond. A wider search can still find lower ones. A sputtered or ALD film isn't made so, and its structure may differ.", "known_errors": "At three sites in r²SCAN with a whole hole, a 3×3×3 mesh in place of the four k-points changed the cross-section by 1% on average, and moved the edge and peaks by at most 0.1 eV, though a faint peak can come or go. No larger cell was tried, and no second code has repeated a spectrum.", "lab_check": "Six measured peaks of crystalline β-Ga₂O₃, In₂O₃ and Mg(OH)₂ were compared with our nearest ones. On the scale that we had fixed beforehand, from the highest peaks of ZnO and MgO, r²SCAN's with a whole hole were 1.0 eV off on average, or 30% of the peaks' spacing, which misses our bar of 15%. That matched different peaks of MgO, so after seeing the spectra we set the scale here on ZnO alone. On it the miss is 0.5 eV (15%) with a whole hole in either functional, which is no fresh test. Half a hole does as well on the oxides, but gives no separate first peak in the hydroxide. The heights weren't checked, and we found no measured spectrum of a film like these or of a defect.", "series": "O K edges: oxygen vacancies in amorphous In–Ga–Zn oxide (In:Ga:Zn = 1:3:6)", "cell": {"name": "cell 1, site 88", "atoms_with_no_defect": "In7 Ga21 Zn42 O84", "side_Å": 12.53, "film's_density_g/cm³": 5.44}, "charge": "+2", "metals_about_the_vacant_site_in_the_perfect_film": "GaZn2", "atoms_within_4_Å_of_the_defect_or_described_below,_by_their_numbers_in_this_cell,_xyz_in_Å": "the vacant site: 0.00 0.00 0.00; Ga 8: 1.28 1.33 0.01; O 121: 1.17 0.40 1.60; O 85: 0.00 1.70 -1.33; Zn 47: -1.98 0.95 -1.32; O 127: 2.83 0.47 -0.54; Zn 44: 2.43 -1.17 1.31; O 74: -1.79 -0.61 -2.34; O 128: 1.31 -2.66 0.97; Zn 42: -0.20 -1.40 -2.98; O 146: 1.36 -0.16 -3.06; Zn 30: -0.51 -3.13 1.55; O 108: -3.29 1.34 -0.03; O 135: 1.75 3.06 0.44; Ga 19: 2.95 -0.39 -2.15; O 132: 0.02 -3.07 -2.11; O 73: -2.46 0.58 2.75; Ga 26: 1.47 0.32 3.43; Ga 10: -0.28 3.57 -1.23; O 97: -1.34 3.65 0.21", "about_this_form": ["The film doesn't go back once this defect is undone, so its changes include a lasting rearrangement."], "O": "atom 132", "is": "the most changed O within 4 Å", "neighbours_(and_how_many_O_each_metal_has)": "Zn at 1.90 Å (4 O), Zn at 1.91 Å (4 O), In at 2.00 Å (4 O)", "from_the_defect_Å": 3.73, "in_the_perfect_film": "Zn at 1.98 Å (4 O), Zn at 2.01 Å (3 O), Zn at 2.03 Å (4 O), In at 2.09 Å (4 O)", "moved_from_there_Å": 0.56, "initial-state_shift_in_r²SCAN_eV": -0.53, "of_which_the_change_from_the_perfect_film_eV": -1.24, "absorption_in_the_perfect_film": {"cross-section_in_Mb_at_every_0.5_eV_from_528_eV": {"r²SCAN, whole hole": "0.00 0.00 0.00 0.00 0.00 0.01 0.07 0.15 0.18 0.36 0.69 0.90 0.91 0.85 0.85 0.93 1.05 1.15 1.12 0.98 0.85 0.71 0.58 0.47 0.38 0.34 0.34 0.37 0.38 0.39 0.37 0.33 0.30 0.32 0.34 0.30 0.27 0.26 0.25 0.24 0.25", "r²SCAN, half a hole": "0.00 0.00 0.00 0.00 0.00 0.03 0.10 0.17 0.26 0.43 0.63 0.79 0.80 0.79 0.85 0.95 1.11 1.27 1.35 1.33 1.20 1.04 0.85 0.63 0.49 0.47 0.49 0.49 0.51 0.49 0.44 0.39 0.40 0.42 0.37 0.32 0.31 0.29 0.27 0.27 0.29", "LAK, whole hole": "0.00 0.00 0.00 0.00 0.00 0.02 0.10 0.15 0.19 0.43 0.74 0.88 0.85 0.81 0.84 0.93 1.04 1.13 1.07 0.93 0.80 0.65 0.54 0.45 0.36 0.32 0.33 0.35 0.36 0.37 0.35 0.32 0.30 0.33 0.33 0.29 0.27 0.26 0.24 0.24 0.25"}, "peaks_in_eV_(and_Mb)": {"r²SCAN, whole hole": "533.8 (0.92), 536.6 (1.16), 542.5 (0.39), 544.9 (0.34)", "r²SCAN, half a hole": "537.2 (1.36), 542.1 (0.51)", "LAK, whole hole": "533.6 (0.88), 536.6 (1.14), 542.4 (0.37), 544.8 (0.34)"}, "edge_eV": {"r²SCAN, whole hole": 532.28, "r²SCAN, half a hole": 531.95, "LAK, whole hole": 532.17}, "mean_energy_eV": {"r²SCAN, whole hole": 538.13, "r²SCAN, half a hole": 538.39, "LAK, whole hole": 538.06}}, "absorption_with_the_defect": {"cross-section_in_Mb_at_every_0.5_eV_from_528_eV": {"r²SCAN, whole hole": "0.00 0.00 0.00 0.01 0.05 0.14 0.20 0.28 0.38 0.49 0.50 0.49 0.55 0.69 0.85 1.00 1.02 1.00 1.03 0.91 0.73 0.61 0.52 0.43 0.41 0.39 0.34 0.34 0.37 0.38 0.39 0.41 0.40 0.34 0.31 0.35 0.38 0.38 0.35 0.33 0.36", "r²SCAN, half a hole": "0.00 0.00 0.00 0.02 0.08 0.16 0.25 0.33 0.43 0.47 0.44 0.45 0.53 0.62 0.77 0.90 1.00 1.21 1.27 1.19 1.06 0.88 0.67 0.59 0.55 0.48 0.45 0.46 0.47 0.47 0.50 0.51 0.44 0.37 0.39 0.42 0.43 0.41 0.38 0.39 0.40", "LAK, whole hole": "0.00 0.00 0.00 0.01 0.08 0.16 0.21 0.30 0.43 0.51 0.49 0.50 0.59 0.72 0.86 0.96 0.96 0.99 1.04 0.86 0.67 0.57 0.48 0.40 0.39 0.36 0.31 0.31 0.34 0.36 0.38 0.41 0.39 0.32 0.31 0.35 0.37 0.37 0.34 0.33 0.36"}, "peaks_in_eV_(and_Mb)": {"r²SCAN, whole hole": "535.8 (1.03), 536.9 (1.03), 543.7 (0.41), 546.2 (0.38)", "r²SCAN, half a hole": "536.9 (1.28), 543.3 (0.52), 546.0 (0.43)", "LAK, whole hole": "536.9 (1.04), 543.6 (0.41), 546.2 (0.38)"}, "edge_eV": {"r²SCAN, whole hole": 531.34, "r²SCAN, half a hole": 531.02, "LAK, whole hole": 531.25}, "mean_energy_eV": {"r²SCAN, whole hole": 538.42, "r²SCAN, half a hole": 538.66, "LAK, whole hole": 538.32}}, "change_from_the_perfect_film_eV": {"edge": {"r²SCAN, whole hole": -0.93, "r²SCAN, half a hole": -0.93, "LAK, whole hole": -0.92}, "mean energy": {"r²SCAN, whole hole": 0.3, "r²SCAN, half a hole": 0.27, "LAK, whole hole": 0.26}}, "run_times": ["r²SCAN ground state, with core levels and field gradients, in VASP, 2 runs (153 to 154 atoms): 414 to 539 s each on 16 vCPUs (Intel Xeon).", "r²SCAN single point with a core hole, and its absorption at that density, in VASP, 2 runs (153 to 154 atoms): 1,099 to 1,486 s each on 16 vCPUs (AMD EPYC).", "r²SCAN single point with half a core hole, and its absorption at that density, in VASP, 2 runs (153 to 154 atoms): 1,447 to 2,306 s each on 16 vCPUs (AMD EPYC, Intel Xeon).", "LAK single point with a core hole, and its absorption at that density, in VASP, 2 runs (153 to 154 atoms): 1,245 to 1,785 s each on 16 vCPUs (AMD EPYC, Intel Xeon).", "LAK ground state, with core levels and field gradients, in VASP, 2 runs (153 to 154 atoms): 835 to 978 s each on 16 vCPUs (Intel Xeon)."]}